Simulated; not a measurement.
{"formula": "Cs2SrCu2H6", "space_group": "R-3m", "property": "refractive index and optical absorption", "method": {"name": "r²SCAN by independent particles, moved to HSE06's gap, without excitons, local fields, phonons or spin–orbit coupling", "program": "dft", "known_error": "In our tests on 54 crystals with direct gaps over 1.2 eV, it missed the refractive index measured below the gap by 3% on average, while Abbe numbers were about a quarter too high, and absorption near the edge was often only half the measured."}, "notes": ["The onsets share the error of HSE06's gap. In our tests on 80 compounds of Cu or Ag, HSE06 missed the measured gap by 0.35 eV on average, and was usually too narrow.", "Coordinates of k are in the reciprocal axes of the conventional cell.", "The remaining notes are on the crystal's structure and ground state.", "The gap in r²SCAN is typically 20 to 30% too narrow, by our tests."], "structure": {"cell": {"a": 6.098, "c": 19.729}, "sites": [["Cs", "6c", 0, 0, 0.2152], ["Sr", "3a", 0, 0, 0], ["Cu", "6c", 0, 0, 0.4089], ["H", "18h", 0.152, 0.848, 0.5894]], "relaxed_in": "r²SCAN", "starting_structure": "a calculated one from the Alexandria database"}, "values": {"refractive_index_at_long_wavelengths": 1.89, "electronic_permittivity": 3.59, "refractive_index_at_589_nm": 1.99, "refractive_index_at_589_nm_by_polarisation": {"across c": 2.0, "along c": 1.97}, "birefringence_at_long_wavelengths": 0.04, "birefringence_at_589_nm": 0.031, "abbe_number": 11, "onset_of_direct_absorption_at_1_per_μm_eV": 3.01, "onset_above_band_gap_eV": 0.04, "onset_of_direct_absorption_at_10_per_μm_eV": 3.47, "direct_absorption_at_589_nm_per_μm": 0, "efficiency_of_an_ideal_solar_cell_0.5_μm_thick_by_direct_absorption_percent": 4.3}, "ground_state": {"method": "r²SCAN", "program": "dft", "energy_above_hull_meV_per_atom": 98, "magnetic_order": "none"}, "notes_on_the_results": {"notes": ["Every transition is moved up by 1.01 eV, which makes the least direct gap 2.99 eV, as in HSE06. That is also its band gap, to within 0.02 eV.", "The transition across r²SCAN's least direct gap, at the zone-boundary point k = (0, 0, 1.5), is weak: its Kane energy 2|p|²/m is 0.37 eV, as a mean over polarisations (0.55 across c and 0.00 along c). That is summed over the 2 transitions within about 0.03 eV of the lowest. The first transition at that point whose mean Kane energy is 1 eV or more lies 1.32 eV higher.", "Some polarisation reaches 1 per μm at 3.00 eV, and at 3.17 eV all of them do, a spread of 0.17 eV. By axis, it is first reached at 3.00 eV across c and 3.17 eV along c.", "Up to 10 eV, the mean ε₂, smoothed by 0.1 eV, has peaks of 4.1 at 4.4 eV, 3.7 at 6.4 eV, 3.5 at 7.7 eV and 2.7 at 9.1 eV.", "Sunlight (AM1.5G) offers 2.0 mA/cm² above the band gap of 2.98 eV, of which a film 500 nm thick on a mirror, with no reflection at its front, absorbs 1.8. With only the radiative loss of a perfect absorber with that gap, a film's efficiency would be 4.3%."]}, "run_times": {"this_property": ["HSE06 single point with band energies (11 atoms, 4×4×4 k-mesh, bands at 3 k-points): 31 s on 16 vCPUs (Intel Xeon).", "r²SCAN single point with independent-particle optics (11 atoms, 108 k-points, 83 bands, k·p interpolation between the k-points): 59 s on 4 vCPUs (Intel Xeon).", "r²SCAN single point with independent-particle optics (11 atoms, 108 k-points, 1 k-point for the optics, 23 empty bands): 16 s on 4 vCPUs (Intel Xeon).", "Together these used 13 vCPU-minutes."]}}